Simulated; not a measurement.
{"formula": "BaHg2Br6", "space_group": "C2/c", "property": "relaxed structure and formation energy", "method": {"name": "r²SCAN+rVV10", "program": "dft"}, "notes": ["The values with spin–orbit coupling rest on a further run, with no atom moved. All the others leave it out.", "The hull is built from a list of measured and predicted phases of these elements, in the same method. Most of those were relaxed by a learned potential and then loosely by DFT, which in a few left the potential's cell as it was.", "A label such as Br1 counts that element's sites, in the structure's order.", "The formation energy is relative to bcc Ba, solid Hg and solid Br₂.", "Our list of phases has no other structure of this formula, so none was compared.", "The gap of a halide in r²SCAN+rVV10 is typically 25 to 35% too narrow, by our tests."], "values": {"formation_energy_eV_per_atom": -1.154, "energy_above_hull_meV_per_atom": 60, "cohesive_energy_eV_per_atom": 2.55, "band_gap_eV": 2.41, "gap_is_direct": false, "least_direct_gap_eV": 2.44, "density_g_per_cm3": 5.52, "volume_Å3_per_atom": 34.02, "magnetic_order": "none", "formation_energy_with_spin_orbit_eV_per_atom": -1.151, "band_gap_with_spin_orbit_eV": 2.35, "least_direct_gap_with_spin_orbit_eV": 2.36, "dimensions_of_bonding": 3, "is_polar": false, "nearest_neighbours_Å": {"Hg–Br": 2.5, "Ba–Br": 3.27}, "neighbours": {"Ba": "8 Br at 3.27 to 3.39 Å", "Hg": "4 Br at 2.50 to 2.97 Å [HgBr₄, with angles of 93 to 153°]", "Br1": "1 Hg at 2.50 Å and 1 Ba at 3.27 Å", "Br2": "1 Hg at 2.53 Å and 2 Ba at 3.37 and 3.39 Å", "Br3": "2 Hg at 2.80 and 2.97 Å (100° apart) and 1 Ba at 3.29 Å"}, "lowest_mixture_of_other_formulas": [{"formula": "HgBr2", "space_group": "Cmc2_1", "share_of_atoms": 0.667, "formation_energy_eV_per_atom": -0.542, "structure_is_from": "the Materials Project"}, {"formula": "BaBr2", "space_group": "Pnma", "share_of_atoms": 0.333, "formation_energy_eV_per_atom": -2.556, "structure_is_from": "the Materials Project"}], "energy_above_that_mixture_meV_per_atom": 60}, "structure": {"cell": {"a": 14.899, "b": 11.438, "c": 7.545, "beta": 107.75}, "sites": [["Ba", "4e", 0, 0.1973, 0.25], ["Hg", "8f", 0.226, 0.3988, 0.1988], ["Br", "8f", 0.1078, 0.2833, 0.9543], ["Br", "8f", 0.1083, 0.0364, 0.6282], ["Br", "8f", 0.16, 0.3756, 0.5076]], "relaxed_in": "r²SCAN+rVV10", "before_relaxation": {"source": "a calculated one from the Alexandria database", "space_group": "C2/c", "cell": {"a": 15.451, "b": 11.915, "c": 7.97, "beta": 111.14}, "sites": [["Ba", "4e", 0, 0.187, 0.25], ["Hg", "8f", 0.2155, 0.4114, 0.2092], ["Br", "8f", 0.1037, 0.278, 0.9813], ["Br", "8f", 0.1085, 0.0455, 0.6412], ["Br", "8f", 0.1574, 0.3821, 0.4997]]}}, "notes_on_the_results": {"notes": ["DFT reaches this structure both by itself and after a learned potential has taken the relaxation's first steps. No distortion of lower symmetry was looked for, except any that an order of spins or orbitals brings, so the crystal may be unstable against one.", "Through its 8 Br, Ba shares edges with 2 Ba and 2 Hg, and corners with 6 Hg. Through its 4 Br, Hg shares an edge with 1 Ba, and corners with 3 Ba and 2 Hg (Hg–Br–Hg 100°).", "No moments survive from a start with parallel spins.", "The band gap is indirect, from the zone-boundary point k = (1, 0, 0) to Γ. The least direct gap lies at Γ. Here k is in the reciprocal axes of the conventional cell."], "on_the_method": {"known_error": "On compounds with a large volume per atom in our tests, it missed measured formation enthalpies by 0.06 eV per atom and volumes by 1.7% on average. Its competing phases and elements may have used any of our builds. Put on one zero, their energies agreed within 0.13 meV per atom in nine of ten, but about one magnetic run in fifty ended in another state."}}, "run_times": {"relaxation_and_ground_state": ["The learned potential PET-MAD, first guess at the structure, which DFT may not use (18 atoms): 11 s on 4 vCPUs (AMD EPYC).", "r²SCAN+rVV10 single point, 3 runs (18 atoms): from 8 s to 13 s (both of those: 18 k-points, spin-polarised) on 16 vCPUs (Intel Xeon), summing to 33 s.", "r²SCAN+rVV10 single point (18 atoms, 12 k-points): 16 s on 4 vCPUs (Intel Xeon).", "r²SCAN+rVV10 relaxation, 3 runs (18 atoms): from 16 s (12 k-points, 7 steps) to 21 s (12 k-points, 2 steps) on 16 vCPUs (Intel Xeon), summing to 57 s.", "r²SCAN+rVV10 single point with band energies, 2 runs (18 atoms, 18 k-points): 15 s (bands at 22 k-points) and 28 s (bands at 69 k-points) on 16 vCPUs (Intel Xeon).", "r²SCAN+rVV10+SOC single point with band energies (18 atoms, 12 k-points, bands at 11 k-points): 23 s on 16 vCPUs (Intel Xeon).", "Together these used 43 vCPU-minutes."]}}